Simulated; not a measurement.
{"formula": "Ca6TiO8", "space_group": "Fm-3m", "property": "a calculation that gave no result", "of": {"calculation": "band gap's change with temperature"}, "method": {"name": "the non-adiabatic theory of Allen, Heine and Cardona, with r²SCAN's electrons and harmonic phonons from displaced atoms in a supercell", "program": "VASP 6.6.1, and our DFT code for the ground state and the response to a field"}, "notes": ["The remaining notes are on the crystal's structure and ground state.", "In a wide-gap oxide of Ti, V, Nb, Ta, Mo or W, the gap in r²SCAN is typically 0 to 15% below the measured edge of absorption, by our tests."], "structure": {"cell": {"a": 9.416}, "sites": [["Ca", "24d", 0, 0.25, 0.25], ["Ti", "4a", 0, 0, 0], ["O", "8c", 0.25, 0.25, 0.25], ["O", "24e", 0.2131, 0, 0]], "relaxed_in": "r²SCAN", "starting_structure": "a calculated one from the Alexandria database"}, "ground_state": {"method": "r²SCAN", "program": "our DFT code", "energy_above_hull_meV_per_atom": 15, "magnetic_order": "none"}, "notes_on_the_results": {"notes": ["In VASP's runs for the vibrations, its electrons didn't reach self-consistency within our tolerance and number of steps."]}, "run_times": {"this_calculation": ["Our DFT code, r²SCAN single point, 8 runs (15 atoms): from 7 s (4×4×4 k-mesh) to 11 s (6×6×6 k-mesh) on 4 vCPUs (AMD EPYC), summing to 78 s.", "Our DFT code, r²SCAN DFPT permittivity and Born charges with their ground state (15 atoms, 4×4×4 k-mesh, further k-points of its own for the field's response): 10 s on 16 vCPUs (AMD EPYC).", "The learned potential PET-OMAD, relaxation, and quasi-harmonic phonons in supercells (15-atom unit cell): 66 s on 4 vCPUs (AMD EPYC).", "Our DFT code, r²SCAN single point with band energies, 7 runs (15 atoms, 4×4×4 k-mesh, bands at 22 k-points): 9 to 10 s each on 4 vCPUs (AMD EPYC), summing to 66 s.", "The learned potential PET-MAD, relaxation, and quasi-harmonic phonons in supercells (15-atom unit cell): 82 s on 4 vCPUs (AMD EPYC)."]}}